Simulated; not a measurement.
{"formula": "FrEuBr3", "space_group": "Cmcm", "property": "band gap", "method": {"name": "HSE06, without phonons or spin–orbit coupling, but for the values that name the coupling", "program": "our DFT code", "known_error": "In our tests on three rock-salt chalcogenides of divalent europium, HSE06's gap was 1 to 1.5 eV narrower than the measured one, and we have no test on its other compounds."}, "notes": ["With divalent europium this gap depends on the code: VASP's is usually about 0.3 eV narrower than our DFT code's.", "That is with the moments along c, and is only an estimate, since a magnet's band edges may be other states in the two methods.", "The remaining notes are on the crystal's structure and ground state.", "Nearly all the compounds of Fr from which the hull is built are copies of like elements' compounds, so a missing competing phase is likelier than usual.", "r²SCAN can make the volume of a compound of divalent Eu 5% too small.", "r²SCAN puts europium's filled 4f states too high, so the real gap may be much wider than r²SCAN's.", "r²SCAN+rVV10 can choose the wrong magnetic order, or give one to a crystal that really has none."], "caution": "The crystal's structure or ground state is in some doubt; see the notes after the results.", "values": {"band_gap_eV": 3.15, "gap_type": "direct", "valence_top_at": "Γ", "conduction_bottom_at": "Γ", "least_direct_gap_eV": 3.15, "band_gap_with_spin_orbit_eV": 2.85}, "structure": {"cell": {"a": 4.467, "b": 14.647, "c": 11.661}, "sites": [["Fr", "4c", 0, 0.252, 0.25], ["Eu", "4a", 0, 0, 0], ["Br", "4c", 0, 0.9545, 0.25], ["Br", "8f", 0, 0.3643, 0.5391]], "relaxed_in": "r²SCAN+rVV10", "starting_structure": "a guess, made by putting other elements into another crystal's structure, with its cell estimated from like compounds, by learned potentials and a fit to DFT's volumes"}, "ground_state": {"method": "r²SCAN+rVV10", "program": "our DFT code", "energy_above_hull_meV_per_atom": 12, "band_gap_eV": 1.09, "band_gap_with_spin_orbit_eV": 0.79, "magnetic_order": "ferromagnetic", "kind_of_order_is_decided_in_this_method": false}, "notes_on_the_results": {"notes": ["Both edges belong to the majority spin.", "The gap with spin–orbit coupling is HSE06's, less the 0.30 eV that the coupling takes from the gap in r²SCAN+rVV10 on this structure.", "The remaining notes are on the crystal's structure and ground state.", "The magnetic order is undecided, since the lowest states are too close to rank with confidence.", "The gap depends on the order: in r²SCAN+rVV10 and on the same k-points, another state, with opposed spins and no net moment, has a gap that is 0.08 eV wider."]}, "run_times": {"this_property": ["Our DFT code, HSE06 single point with band energies (10 atoms, 24 k-points, bands at 4 k-points, spin-polarised): 16 s on 32 vCPUs (AMD EPYC)."]}}